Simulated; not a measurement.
{"formula": "Cs3TlTh2Te6", "space_group": "C2/m", "property": "Bader charges", "method": {"name": "r²SCAN+rVV10, with Bader's analysis of the density", "program": "our DFT code", "known_error": "In our tests on over 100 crystals, our DFT code's and VASP's mean charges of an element differed by 0.01 e in the median, and by about 0.3 e at most, in perchlorates, where our DFT code's match a calculation with all the electrons."}, "notes": ["Sites are numbered by element in the order of the structure's list, and are given only where an element's atoms differ by 0.05 e or more.", "A Bader charge is not an oxidation state: in a salt it's usually smaller, and in an alloy it also counts how the atoms share the space.", "Our own script averages the atoms' charges, and gives any maximum of the density on a bond between two like atoms of a non-metal or metalloid to those atoms.", "The values leave out spin–orbit coupling.", "The remaining notes are on the crystal's structure and ground state.", "Without spin–orbit coupling, a narrow gap in r²SCAN+rVV10 of a compound of Sb, Te, Hg or Tl can be too wide as well as too narrow.", "With spin–orbit coupling a gap in r²SCAN+rVV10 is usually too narrow, so it needn't be nearer the real one than the gap without."], "values": {"mean_charges_e": {"Cs": 0.76, "Tl": 0.45, "Th": 2.05, "Te": -1.14}, "charges_of_unlike_sites_e": {"Te1": -1.15, "Te2": -1.19, "Te3": -1.07}, "mean_basin_volumes_Å3": {"Cs": 41.3, "Tl": 33.9, "Th": 24.8, "Te": 51.0}}, "structure": {"cell": {"a": 22.143, "b": 4.676, "c": 10.467, "beta": 108.08}, "sites": [["Cs", "2a", 0, 0, 0], ["Cs", "4i", 0.3467, 0, 0.6674], ["Tl", "2c", 0, 0, 0.5], ["Th", "4i", 0.3342, 0, 0.1695], ["Te", "4i", 0.17, 0, 0.6328], ["Te", "4i", 0.1797, 0, 0.0502], ["Te", "4i", 0.4751, 0, 0.2517]], "relaxed_in": "r²SCAN+rVV10", "starting_structure": "a calculated one from the Alexandria database"}, "ground_state": {"method": "r²SCAN+rVV10", "program": "our DFT code", "energy_above_hull_meV_per_atom": 9, "magnetic_order": "none"}, "run_times": {"this_property": ["Our DFT code, r²SCAN+rVV10 single point with Bader charges (12 atoms, 96 k-points): 35 s on 16 vCPUs (Intel Xeon)."]}}